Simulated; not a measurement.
{"material": "amorphous Al₀.₅Y₀.₅O₁.₀₉N₀.₂₇ on GaN", "family": "amorphous insulators on GaN and silicon carbide", "design": {"channel": "GaN", "host": "Y", "guest": "Al", "share": 0.5, "nitrogen": 0.2}, "what": "one cell of amorphous Al₀.₅Y₀.₅O₁.₀₉N₀.₂₇", "formula": "Al23Y23N12O51", "method": "Quenched from the melt with the learned potential PET-MAD, which also gave the vibrations, and relaxed with its cell in r²SCAN (our DFT code). The gap with vibrations is from one snapshot, so its difference from the gap at rest is noisy. A gap is at Γ. It passes over one filled level for every 20 anions, and up to as many empty ones that are spread over fewer than ten atoms. The optical permittivity is from r²SCAN in VASP.", "check_against_measurements": {"summary": "Barriers for holes were compared with 18 photoemission values from three groups, mostly of simple oxides on GaN. A change of insulator within one group's values was 0.63 eV off, against 1.03 eV for predicting no change, but among the metal oxides alone it was hardly better than predicting no change. Barriers for electrons failed the same check (1.6 eV off, no better than no change), and oxynitrides, the interface's own dipole and the other properties are unchecked.", "properties": {"barrier for holes": {"bar": "missed, with an error in a change of 0.63 eV, where 0.5 was allowed and predicting no change gives 1.03", "least_change_taken_as_resolved": "0.65 eV"}}, "failed": {"barrier for electrons": "an error in a change of 1.63 eV, against a bar of 0.50 and 1.60 for predicting no change"}}, "known_limit": "Against 12 measured cases on GaN and SiC, ten of this method's conduction edges were within about 0.8 eV, as often high as low. MgO's was about 3 eV too low, and that of an oxide of Al and Ti 1.5 eV too high. So a change in the barrier for electrons between insulators was no better than predicting none.", "caveats": ["By our own rule, a cell is partly crystallised if its cations' strongest Bragg peak is over half a perfect crystal's. Glassy ones have 0.15 to 0.4 of it, and some lie between.", "The hybrid's gaps of these glasses can miss those of real films by about 2 eV either way. Silica's is 9.9 eV against a measured 8.9 (Afanas'ev and Stesmans, 2000), and MgO's barriers on GaN are 2.3 eV for holes and 0.1 for electrons, against a measured 1.2 and 2.8 (Supardan and colleagues, 2019)."], "quench_ps": 13.8, "partly_crystallised": false, "density_g_cm3": 4.051, "optical_permittivity_zz": 3.612, "gap_ev": {"r2scan": 3.202, "hse06": 4.045, "dielectric_dependent_pbe0": 4.997, "dielectric_dependent_pbe0_with_vibrations": 4.97}, "cations": {"Al": {"anions_around": 4.0, "median_bond_angstrom": 1.81}, "Y": {"anions_around": 6.174, "median_bond_angstrom": 2.321}}, "largest_force_left_ev_angstrom": 0.043, "structure_from_learned_potential": {"lattice_angstrom": [[11.483, 0.0, 0.0], [0.0, 11.483, 0.0], [0.0, 0.0, 11.483]], "sites_fractional": [["Al", 0.1534, 0.1306, 0.5975], ["N", 0.7423, 0.6926, 0.6239], ["N", 0.0187, 0.3439, 0.2718], ["Al", 0.6878, 0.1421, 0.1674], ["O", 0.9159, 0.3231, 0.4961], ["N", 0.7322, 0.1879, 0.3113], ["O", 0.5072, 0.7256, 0.2146], ["O", 0.5324, 0.8346, 0.4319], ["Y", 0.8848, 0.2807, 0.6958], ["O", 0.4098, 0.8555, 0.6971], ["Y", 0.6751, 0.5043, 0.609], ["O", 0.2931, 0.3103, 0.2561], ["O", 0.3014, 0.7437, 0.9113], ["N", 0.1843, 0.9943, 0.8822], ["O", 0.9711, 0.1109, 0.3725], ["Al", 0.0505, 0.8807, 0.6291], ["Y", 0.7981, 0.9445, 0.8518], ["O", 0.7606, 0.0278, 0.4986], ["Al", 0.543, 0.4279, 0.391], ["Al", 0.0303, 0.2405, 0.1494], ["O", 0.1119, 0.9892, 0.5377], ["Al", 0.1333, 0.7533, 0.1944], ["Al", 0.0471, 0.049, 0.821], ["Y", 0.857, 0.6268, 0.7876], ["Y", 0.3891, 0.5362, 0.893], ["O", 0.5036, 0.6698, 0.9804], ["O", 0.8092, 0.9571, 0.2597], ["O", 0.9064, 0.6121, 0.9923], ["Y", 0.3702, 0.9357, 0.4971], ["Y", 0.6441, 0.1901, 0.5003], ["O", 0.5322, 0.1671, 0.8671], ["O", 0.2728, 0.7066, 0.2396], ["O", 0.1056, 0.6258, 0.1107], ["Al", 0.5537, 0.0783, 0.994], ["Al", 0.1691, 0.5191, 0.7376], ["O", 0.7952, 0.7761, 0.3821], ["Y", 0.4406, 0.058, 0.7389], ["O", 0.8659, 0.4701, 0.6648], ["N", 0.0474, 0.8051, 0.3174], ["O", 0.305, 0.2338, 0.9993], ["Y", 0.6228, 0.3376, 0.8443], ["Al", 0.2138, 0.3516, 0.9665], ["O", 0.2323, 0.4121, 0.8301], ["O", 0.9331, 0.8308, 0.1096], ["Al", 0.8978, 0.828, 0.2694], ["Al", 0.8468, 0.1458, 0.9914], ["Y", 0.2669, 0.059, 0.0415], ["Y", 0.8186, 0.3712, 0.2992], ["O", 0.7688, 0.773, 0.9069], ["Al", 0.9569, 0.4687, 0.5419], ["N", 0.2904, 0.7578, 0.4963], ["O", 0.1712, 0.8849, 0.1152], ["Y", 0.1755, 0.4584, 0.2157], ["Al", 0.1994, 0.4065, 0.5094], ["Al", 0.0227, 0.2539, 0.4032], ["O", 0.6984, 0.2889, 0.6591], ["Al", 0.8253, 0.0678, 0.3638], ["O", 0.5267, 0.0504, 0.5665], ["O", 0.3027, 0.0331, 0.3507], ["O", 0.2913, 0.4607, 0.0514], ["O", 0.1086, 0.1083, 0.1581], ["O", 0.8777, 0.2364, 0.1099], ["N", 0.3163, 0.5933, 0.7067], ["O", 0.5197, 0.4617, 0.7321], ["O", 0.5021, 0.4816, 0.2547], ["N", 0.4521, 0.9501, 0.9901], ["O", 0.5373, 0.165, 0.1289], ["N", 0.9517, 0.0372, 0.9494], ["O", 0.6303, 0.9392, 0.7621], ["O", 0.7548, 0.4853, 0.862], ["O", 0.8252, 0.2559, 0.8804], ["Y", 0.3735, 0.7806, 0.0885], ["O", 0.169, 0.8082, 0.7061], ["Y", 0.8725, 0.4166, 0.0012], ["Y", 0.6449, 0.8371, 0.2754], ["Y", 0.3339, 0.2149, 0.4129], ["O", 0.9802, 0.7624, 0.5656], ["O", 0.0598, 0.5765, 0.8332], ["Y", 0.515, 0.8143, 0.8576], ["Y", 0.428, 0.3277, 0.1273], ["O", 0.7348, 0.7172, 0.155], ["O", 0.3036, 0.0986, 0.6151], ["O", 0.959, 0.9455, 0.7343], ["O", 0.6905, 0.429, 0.4326], ["O", 0.4964, 0.5338, 0.5006], ["O", 0.0597, 0.7938, 0.9274], ["O", 0.2204, 0.514, 0.3919], ["Al", 0.8309, 0.7356, 0.0424], ["Al", 0.3038, 0.743, 0.6541], ["O", 0.0532, 0.1642, 0.7157], ["N", 0.1534, 0.2489, 0.4869], ["Y", 0.655, 0.8855, 0.5741], ["N", 0.1011, 0.4936, 0.5965], ["Al", 0.0379, 0.9195, 0.0239], ["O", 0.5279, 0.4263, 0.9902], ["Al", 0.4084, 0.4889, 0.6258], ["Al", 0.1927, 0.8379, 0.8558], ["Y", 0.119, 0.9956, 0.3254], ["Al", 0.8509, 0.7006, 0.5041], ["N", 0.7126, 0.0646, 0.024], ["O", 0.9172, 0.5738, 0.4411], ["O", 0.338, 0.3721, 0.5612], ["O", 0.0751, 0.3417, 0.0338], ["Al", 0.0556, 0.6455, 0.9694], ["Y", 0.405, 0.6631, 0.3707], ["O", 0.5077, 0.2823, 0.4081], ["Y", 0.6047, 0.5713, 0.1152], ["Y", 0.1191, 0.6716, 0.457], ["O", 0.7567, 0.4522, 0.1413]]}, "structure_after_r2scan": {"lattice_angstrom": [[11.554, 0.087, -0.035], [0.087, 11.37, 0.077], [-0.035, 0.077, 11.389]], "sites_fractional": [["Al", 0.156, 0.1324, 0.5981], ["N", 0.7422, 0.6949, 0.6271], ["N", 0.0176, 0.3501, 0.2728], ["Al", 0.6864, 0.1345, 0.1693], ["O", 0.9167, 0.3226, 0.4979], ["N", 0.7269, 0.1916, 0.3111], ["O", 0.5039, 0.7221, 0.2057], ["O", 0.5339, 0.8341, 0.4254], ["Y", 0.8859, 0.2753, 0.6948], ["O", 0.4211, 0.8421, 0.7067], ["Y", 0.6763, 0.5035, 0.6136], ["O", 0.2942, 0.3114, 0.2606], ["O", 0.2417, 0.712, 0.9351], ["N", 0.2009, 0.9949, 0.8712], ["O", 0.9684, 0.1136, 0.37], ["Al", 0.0518, 0.8841, 0.629], ["Y", 0.8106, 0.9488, 0.85], ["O", 0.7656, 0.033, 0.5036], ["Al", 0.5443, 0.4287, 0.3917], ["Al", 0.0312, 0.245, 0.1514], ["O", 0.1114, 0.9929, 0.5373], ["Al", 0.1322, 0.757, 0.1969], ["Al", 0.0581, 0.0537, 0.8229], ["Y", 0.8637, 0.6271, 0.7879], ["Y", 0.3863, 0.525, 0.8895], ["O", 0.4906, 0.6659, 0.9674], ["O", 0.7989, 0.9633, 0.2596], ["O", 0.9168, 0.6155, 0.9881], ["Y", 0.3766, 0.9346, 0.4949], ["Y", 0.6415, 0.1894, 0.5057], ["O", 0.5263, 0.1633, 0.8646], ["O", 0.2742, 0.7178, 0.2349], ["O", 0.099, 0.6295, 0.1177], ["Al", 0.556, 0.0723, 0.991], ["Al", 0.1689, 0.5184, 0.7356], ["O", 0.7935, 0.7798, 0.3827], ["Y", 0.427, 0.0453, 0.7519], ["O", 0.8694, 0.4673, 0.6695], ["N", 0.0455, 0.811, 0.3198], ["O", 0.3043, 0.2295, 0.0029], ["Y", 0.6261, 0.3307, 0.8476], ["Al", 0.2133, 0.3491, 0.9682], ["O", 0.2297, 0.4067, 0.829], ["O", 0.92, 0.8348, 0.1131], ["Al", 0.8952, 0.8357, 0.2736], ["Al", 0.8501, 0.1511, 0.9932], ["Y", 0.264, 0.0557, 0.0446], ["Y", 0.8163, 0.3717, 0.2991], ["O", 0.7618, 0.7763, 0.9081], ["Al", 0.9571, 0.4683, 0.5437], ["N", 0.2916, 0.7592, 0.4968], ["O", 0.1588, 0.889, 0.111], ["Y", 0.1734, 0.46, 0.2136], ["Al", 0.2003, 0.4074, 0.5049], ["Al", 0.0221, 0.2557, 0.4034], ["O", 0.7002, 0.2891, 0.6617], ["Al", 0.8231, 0.073, 0.365], ["O", 0.5257, 0.0466, 0.5681], ["O", 0.3061, 0.0316, 0.3477], ["O", 0.2918, 0.4567, 0.0519], ["O", 0.114, 0.1148, 0.1628], ["O", 0.8814, 0.2404, 0.1112], ["N", 0.3154, 0.5895, 0.7064], ["O", 0.5196, 0.456, 0.7321], ["O", 0.5028, 0.4798, 0.2526], ["N", 0.4614, 0.9384, 0.9791], ["O", 0.5345, 0.1497, 0.1309], ["N", 0.9614, 0.0466, 0.9513], ["O", 0.6468, 0.9442, 0.7579], ["O", 0.7491, 0.494, 0.8646], ["O", 0.8268, 0.2613, 0.8804], ["Y", 0.371, 0.7742, 0.0745], ["O", 0.1712, 0.8073, 0.7051], ["Y", 0.8751, 0.4231, 0.0013], ["Y", 0.6407, 0.8317, 0.2675], ["Y", 0.3379, 0.2123, 0.4182], ["O", 0.9775, 0.7662, 0.5701], ["O", 0.061, 0.5803, 0.8284], ["Y", 0.5574, 0.8061, 0.8549], ["Y", 0.4283, 0.3215, 0.1325], ["O", 0.7285, 0.71, 0.1481], ["O", 0.3047, 0.0951, 0.6135], ["O", 0.9664, 0.9551, 0.7344], ["O", 0.6903, 0.4309, 0.4347], ["O", 0.4958, 0.5341, 0.5005], ["O", 0.0388, 0.8061, 0.9212], ["O", 0.2222, 0.5198, 0.3886], ["Al", 0.8312, 0.7303, 0.0423], ["Al", 0.3082, 0.7415, 0.6561], ["O", 0.0597, 0.1704, 0.717], ["N", 0.1551, 0.2488, 0.4835], ["Y", 0.658, 0.8887, 0.5696], ["N", 0.1019, 0.4942, 0.5928], ["Al", 0.0237, 0.9187, 0.0312], ["O", 0.5272, 0.4179, 0.9915], ["Al", 0.4089, 0.4868, 0.6243], ["Al", 0.1797, 0.8364, 0.8567], ["Y", 0.1212, 0.9997, 0.3301], ["Al", 0.8503, 0.7032, 0.5068], ["N", 0.7163, 0.0706, 0.0196], ["O", 0.9149, 0.5764, 0.444], ["O", 0.3375, 0.3715, 0.5599], ["O", 0.0759, 0.345, 0.034], ["Al", 0.0766, 0.654, 0.9647], ["Y", 0.4023, 0.6632, 0.3659], ["O", 0.5079, 0.2828, 0.4087], ["Y", 0.601, 0.5661, 0.1086], ["Y", 0.1193, 0.6729, 0.4623], ["O", 0.756, 0.4538, 0.1388]]}, "run_times": ["r²SCAN and HSE06 on the channel's crystal in our DFT code (4 atoms): 11 s on 16 vCPUs (Intel Xeon).", "melt, quench and vibrations of the glass with PET-MAD, 6 runs (109 atoms): 2,263 to 2,664 s each on 4 vCPUs (AMD EPYC).", "r²SCAN relaxation of the glass in our DFT code, 6 runs (109 atoms): 154 to 628 s each on 16 vCPUs (AMD EPYC, Intel Xeon).", "levels of the glass in our DFT code, once with HSE06 and twice with dielectric-dependent PBE0, 6 runs (109 atoms): 159 to 283 s each on 16 vCPUs (AMD EPYC).", "melt and quench of the insulator on the channel with PET-MAD, 10 runs (294 atoms): 724 to 4,471 s each on 16 vCPUs (AMD EPYC, Intel Xeon).", "r²SCAN relaxation of the stack in our DFT code, 10 runs (384 atoms): 407 to 1,516 s each on 16 vCPUs (AMD EPYC, Intel Xeon)."]}